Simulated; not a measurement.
{"formula": "AgGaCr2O8", "space_group": "P-3", "property": "electric field gradients and quadrupole couplings", "method": {"name": "r²SCAN", "program": "dft", "known_error": "In our tests on 74 crystals, 83 quadrupole couplings of various elements lay typically 10% from the measured ones, and within 25% four times in five, though small ones can be far off."}, "notes": ["The gradients are for atoms at rest. Vzz is the tensor's principal value of largest size. A coupling is the size of eQVzz/h, for the isotope's tabulated quadrupole moment Q (Stone, IAEA, INDC(NDS)-0833, 2021). A site's number counts its element's sites in the structure's order.", "The remaining notes are on the crystal's structure and ground state.", "The gap in r²SCAN is typically 20 to 30% too narrow, by our tests."], "values": {"sites": {"Ag": {"Vzz_1e21_V_per_m2": -7.1, "asymmetry": 0.0}, "Ga": {"Vzz_1e21_V_per_m2": -0.55, "asymmetry": 0.0, "Vzz_axis": "along c", "isotope": "69Ga", "quadrupole_coupling_size_MHz": 2.28, "highest_NQR_line_MHz": 1.14}, "Cr": {"Vzz_1e21_V_per_m2": -0.143, "asymmetry": 0.0, "isotope": "53Cr", "quadrupole_coupling_size_MHz": 0.518, "highest_NQR_line_MHz": 0.259}, "O1": {"Vzz_1e21_V_per_m2": 2.81, "asymmetry": 0.0, "isotope": "17O", "quadrupole_coupling_size_MHz": 1.74, "highest_NQR_line_MHz": 0.522}, "O2": {"Vzz_1e21_V_per_m2": 6.14, "asymmetry": 0.18, "isotope": "17O", "quadrupole_coupling_size_MHz": 3.8, "highest_NQR_line_MHz": 1.13}}}, "structure": {"cell": {"a": 5.405, "c": 6.358}, "sites": [["Ag", "1a", 0, 0, 0], ["Ga", "1b", 0, 0, 0.5], ["Cr", "2d", "1/3", "2/3", 0.2324], ["O", "2d", "1/3", "2/3", 0.9832], ["O", "6g", 0.1434, 0.33, 0.3134]], "relaxed_in": "r²SCAN", "starting_structure": "a calculated one from the Alexandria database"}, "ground_state": {"method": "r²SCAN", "program": "dft", "energy_above_hull_meV_per_atom": 22, "magnetic_order": "none"}, "notes_on_the_results": {"notes": ["By Löwdin's projections, Ga's p orbital along the axis of Vzz holds 0.46 electrons, and the two across it 0.41 each on average. These counts move charge from anions to cations, so they compare only between sites with like neighbours, and to about 0.03 electron. In our tests an imbalance of under 0.2 electron followed the gradient poorly."]}, "run_times": {"this_property": ["r²SCAN single point with electric field gradients (12 atoms, 294 k-points): 13 s on 4 vCPUs (AMD EPYC).", "r²SCAN single point (12 atoms, 294 k-points): 16 s on 4 vCPUs (AMD EPYC).", "Together these used 1.9 vCPU-minutes."]}}